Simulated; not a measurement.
{"formula": "La2Ni3RhSn4", "space_group": "P-4m2", "property": "Mössbauer parameters", "of": {"nucleus": "119Sn"}, "method": {"name": "r²SCAN", "program": "dft", "known_error": "In our tests its isomer shifts missed 27 measured ones by 0.12 mm/s on average, and its splittings were typically a quarter off, and too large for tin(II)."}, "notes": ["The parameters are for atoms at rest. Velocities are for the γ ray of 23.87 keV. The splitting has the sign of eQVzz, for the excited level's tabulated quadrupole moment Q of −132 mb (Stone, IAEA, INDC(NDS)-0833, 2021). A site's number counts its element's sites in the structure's order.", "The hyperfine field rests on the calculated magnetic order, leaves out its orbital and dipolar parts, and isn't given as a value. At Sb in Pd₂MnSb it was 15% too large (Phys. Rev. C 13, OSTI 7362589).", "The isomer shift is against CaSnO₃ or SnO₂, from the density at the nucleus by a straight line that is fitted to the measured shifts of 27 sites. How well it ranks similar crystals hasn't been tested.", "Spin–orbit coupling is left out, which can move the gradients at and beside Sn. In our tests it moved some heavy elements' by next to nothing, and Bi's in Bi₂Se₃ by over half.", "The gradients are those of the magnetic state, whose order, uneven filling of the orbitals or slight distortion can give a site a gradient or an asymmetry that the structure's symmetry forbids.", "The remaining notes are on the crystal's structure and ground state.", "r²SCAN can give a metal moments that are too large, or that the real one lacks, and can choose the wrong order."], "caution": "The crystal's structure or ground state is in some doubt; see the notes after the results.", "structure": {"cell": {"a": 4.469, "c": 10.362}, "sites": [["La", "2g", 0, 0.5, 0.2447], ["Ni", "1a", 0, 0, 0], ["Ni", "2g", 0, 0.5, 0.6243], ["Rh", "1b", 0.5, 0.5, 0], ["Sn", "1c", 0.5, 0.5, 0.5], ["Sn", "1d", 0, 0, 0.5], ["Sn", "2g", 0, 0.5, 0.8683]], "relaxed_in": "r²SCAN", "starting_structure": "a calculated one from the Alexandria database"}, "values": {"sites": {"Sn1": {"isomer_shift_mm_per_s": 1.71, "quadrupole_splitting_mm_per_s": 1.07, "Vzz_1e21_V_per_m2": -12.9, "asymmetry": 0, "Vzz_axis": "along c", "contact_hyperfine_field_T": null}, "Sn2": {"isomer_shift_mm_per_s": 1.7, "quadrupole_splitting_mm_per_s": 1.11, "Vzz_1e21_V_per_m2": -13.4, "asymmetry": 0, "Vzz_axis": "along c", "contact_hyperfine_field_T": null}, "Sn3": {"isomer_shift_mm_per_s": 1.69, "quadrupole_splitting_mm_per_s": -0.23, "Vzz_1e21_V_per_m2": 2.7, "asymmetry": 0.47, "Vzz_axis": "at right angles to c", "contact_hyperfine_field_T": null}}, "mean_isomer_shift_mm_per_s": 1.7}, "ground_state": {"method": "r²SCAN", "program": "dft", "energy_above_hull_meV_per_atom": 19, "magnetic_order": "ferromagnetic", "kind_of_order_is_decided_in_this_method": false}, "notes_on_the_results": {"notes": ["At Sn1 the calculation gives a contact hyperfine field of −1.3 T, counted as positive along the crystal's net spin moment.", "At Sn2 the calculation gives a contact hyperfine field of −1.4 T, counted as positive along the crystal's net spin moment.", "At Sn3 the calculation gives a contact hyperfine field of +3.5 T, counted as positive along the crystal's net spin moment.", "By Löwdin's projections, Sn1's valence shell holds 1.39 s and 2.92 p electrons, of which the p orbital along the axis of Vzz holds 1.11 electrons, and the two across it 0.91 each on average; Sn2's valence shell holds 1.39 s and 2.92 p electrons, of which the p orbital along the axis of Vzz holds 1.11 electrons, and the two across it 0.91 each on average; Sn3's valence shell holds 1.39 s and 3.01 p electrons, of which the p orbital along the axis of Vzz holds 1.03 electrons, and the two across it 0.99 each on average. These counts move charge from anions to cations, so they compare only between sites with like neighbours, and to about 0.03 electron. In our tests such counts followed large changes of a gradient, but not always those of about 10%. In a few test crystals an s electron was worth about +3.6 mm/s of shift, and a p electron −0.4.", "The remaining notes are on the crystal's structure and ground state.", "The magnetic order is undecided, since the lowest states are too close to rank with confidence."]}, "run_times": {"this_property": ["r²SCAN single point with electric field gradients, 2 runs (10 atoms, spin-polarised): 80 s (968 k-points) and 2.3 min (1,960 k-points) on 16 vCPUs (AMD EPYC).", "r²SCAN single point (10 atoms, 512 k-points, spin-polarised): 48 s on 16 vCPUs (AMD EPYC).", "Together these used 70 vCPU-minutes."]}}